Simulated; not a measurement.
{"formula": "Li4HfIrO6", "space_group": "C2", "property": "Bader charges", "method": {"name": "r²SCAN, with Bader's analysis of the density", "program": "our DFT code", "known_error": "In our tests on over 100 crystals, our DFT code's and VASP's mean charges of an element differed by 0.01 e in the median, and by about 0.3 e at most, in perchlorates, where our DFT code's match a calculation with all the electrons."}, "notes": ["A Bader charge is not an oxidation state: in a salt it's usually smaller, and in an alloy it also counts how the atoms share the space.", "Our own script averages the atoms' charges, and gives any maximum of the density on a bond between two like atoms of a non-metal or metalloid to those atoms.", "The values leave out spin–orbit coupling.", "The remaining notes are on the crystal's structure and ground state.", "The magnetic orders were compared without spin–orbit coupling, which is strong on Ir, and can change which is lowest.", "r²SCAN can choose the wrong magnetic order, or give one to a crystal that really has none."], "caution": "The crystal's structure or ground state is in some doubt; see the notes after the results.", "structure": {"cell": {"a": 5.183, "b": 8.919, "c": 5.192, "beta": 108.77}, "sites": [["Li", "2a", 0, 0, 0], ["Li", "2a", 0, 0.3107, 0], ["Li", "2a", 0, 0.6343, 0], ["Li", "2b", 0, 0.153, 0.5], ["Hf", "2b", 0, 0.8125, 0.5], ["Ir", "2b", 0, 0.4881, 0.5], ["O", "4c", 0.2407, 0.6496, 0.749], ["O", "4c", 0.2455, 0.4837, 0.2696], ["O", "4c", 0.2453, 0.3283, 0.7364]], "relaxed_in": "r²SCAN", "starting_structure": "a calculated one from the Open Quantum Materials Database"}, "values": {"mean_charges_e": {"Li": 0.9, "Hf": 2.62, "Ir": 1.61, "O": -1.31}, "mean_basin_volumes_Å3": {"Li": 3.0, "Hf": 9.7, "Ir": 12.2, "O": 13.3}}, "ground_state": {"method": "r²SCAN", "program": "our DFT code", "energy_above_hull_meV_per_atom": 42, "magnetic_order": "antiferromagnetic"}, "notes_on_the_results": {"notes": ["The remaining notes are on the crystal's structure and ground state.", "Without a U, the gap in r²SCAN of a compound with moments on an open d shell can be several times too narrow."]}, "run_times": {"this_property": ["Our DFT code, r²SCAN single point with Bader charges (24 atoms, 450 k-points, spin-polarised): 2.4 min on 16 vCPUs (AMD EPYC)."]}}